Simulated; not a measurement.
{"series": "XPS lines: the passivants of one O vacancy (at O137, a vacancy of O) in a stack of orthorhombic Hf₀.₅Zr₀.₅O₂(100) on amorphous SiO₂, by the passivant", "what_changes": "the passivant. The atom with the hole differs too, as each member says", "about": "These values are gathered from the members' own records, and the series may have further members that aren't given here. A pair of members is compared in the methods that have both. The methods disagree on it if two put it in opposite orders, each by more than any stated margin, and it's otherwise too close to tell if one is within that margin. Signs are counted likewise. A percentage is null where the mean size is within the margin. Agreement between methods doesn't show that they're right.", "quantities": [{"quantity": "the change that the defect makes in an atom's O 1s binding energy, in eV, with the defect in charge 0", "methods_and_checks": ["XPS binding energies by ΔSCF in VASP 6.6.1, with plane waves to 420 eV and PAW potentials, in the screened hybrid HSE06, the meta-GGA r²SCAN and the GGA PBEsol, each self-consistent. A binding energy is the total energy with one core electron taken from one atom, less the ground state's, with the atoms held. The valence electrons relax about the hole. The hole is spherical and has no spin, and the other core electrons are frozen, so there are no multiplets, spin–orbit splittings, satellites or widths. The structures were relaxed beforehand in our DFT code's HSE06. The runs have the one k-point (¼, ¼, ¼). The electron leaves the cell, and the hole's periodic images are removed by this study's own solution of Komsa and Pasquarello's model, with the layers' calculated optical permittivities. That leaves a lone hole at its nearest interface, with the thick layer on each side going on for ever, and with any layer of under 8.5 Å between them as it is. No layer has free carriers. The defect has the lowest form that a search found near its site, from starts that were built by rule or proposed by learned potentials. It's named as it was built, and its bonds show what it became. Only a few of the added and near atoms have a hole. Most near ones were picked for a bond to an added atom or for the largest change of their potential in our DFT code, so they aren't typical. Each charge has the spin that a search for lower electronic states found in our DFT code, and keeps it with the hole. Of the charges that stayed at the defect, those given are up to three that HSE06 has lowest as the Fermi level crosses the gap of orthorhombic Hf₀.₅Zr₀.₅O₂, with the one at its top, and the neutral one of a bare O vacancy. None under −4 was tried, and those over +4 only for some impurities and added protons. The defect's own images are removed by that model too, with static permittivities, and its cell is lined up with the clean stack at the far atoms. Each binding energy is calculated as a difference from the same line in a gas, and put on an absolute scale by the measured O 1s at 539.9 eV in H₂O (as given in Huang, J. Chem. Theory Comput., 20, 7990, 2024). A shift uses no measured value. The valence edge of orthorhombic Hf₀.₅Zr₀.₅O₂ is its bulk's, at the layer's middle in the clean stack, in each functional's own bands, and a crystal's includes spin–orbit coupling. Its distance from this cell's last filled level is our DFT code's, with r²SCAN's for PBEsol. A measurement from the Fermi level is higher by that level's height over the edge. Against measurements, this study's HSE06 values (r²SCAN's at metals) were off on average by 0.32 eV (28.4%) in 55 shifts of atoms at interfaces or defects (with the right sign in 50 of the 51 of 0.3 eV or more), 0.33 eV (12.1%) in 16 shifts between layers (with the right sign in 16 of the 16 of 0.3 eV or more) and 0.42 eV (42% of a typical shift of 1 eV) in 38 lines counted from another element's or from a metal's Fermi level. Our marks are 25% with nine right signs in ten for each of the first two groups, and 0.5 eV for the third. By those, the first misses. Without GeO₂'s values, whose miss led us to change Ge's PAW file, the first group was 0.29 eV (26.6%) off, and the first misses. 49 more measured values have no calculated one. A measured peak's assignment to a bonding is itself often inferred, and some were measured on another shell, as Ga's and Ge's 3d. Of the shifts in the first two groups, O's 12 were 0.50 eV (32.1%) off. As a test of the frozen core, HSE06's shifts between gas molecules were set against all-electron ΔSCF in PySCF: O 1s was, on average over 15 shifts, 0.02 eV (1%) off. Each value is one atom's, in one small model, and atoms of one bonding differ by a few tenths of an eV in a glass. The core is frozen but for the hole."], "members": [{"member": "a vacancy of O, with 2 Al in place of Zr and Hf beside it (built at O137, Zr45 and Hf49), 1.2 Å into the orthorhombic Hf₀.₅Zr₀.₅O₂ from interface 1: O132, bonded to the added Al, with bonds to one Al, one Si and one Zr", "HSE06": 0.5, "r²SCAN": 0.52, "PBEsol": 0.5}, {"member": "a vacancy of O, with 2 F (built at O137), 0.7 Å into the orthorhombic Hf₀.₅Zr₀.₅O₂ from interface 1: O225, 3.7 Å from the defect's centre, with bonds to one Hf and one Si", "HSE06": -0.91, "r²SCAN": -0.88, "PBEsol": -0.84}, {"member": "a vacancy of O, with 2 H (built at O137), 0.9 Å into the orthorhombic Hf₀.₅Zr₀.₅O₂ from interface 1: O225, 3.1 Å from the defect's centre, with bonds to one Hf, one Si and one Zr", "HSE06": -0.29, "r²SCAN": -0.28, "PBEsol": -0.26}, {"member": "a vacancy of O, with 2 La in place of Zr and Hf beside it (built at O137, Zr45 and Hf49), 0.8 Å into the orthorhombic Hf₀.₅Zr₀.₅O₂ from interface 1: O101, bonded to the added La, with bonds to two Hf, one La and one Zr", "HSE06": -0.51, "r²SCAN": -0.47, "PBEsol": -0.44}, {"member": "a vacancy of O, with 2 La in place of Zr and Hf beside it (built at O137, Zr45 and Hf49), 0.8 Å into the orthorhombic Hf₀.₅Zr₀.₅O₂ from interface 1: O196, 2.4 Å from the defect's centre, with bonds to one Hf, one Si and one Zr", "HSE06": 0.43, "r²SCAN": 0.4, "PBEsol": 0.36}, {"member": "a vacancy of O, with Cl (built at O137), 0.6 Å into the orthorhombic Hf₀.₅Zr₀.₅O₂ from interface 1: O205, 2.9 Å from the defect's centre, with bonds to one Hf, one Si and one Zr", "HSE06": -0.24, "r²SCAN": -0.25, "PBEsol": -0.24}, {"member": "a vacancy of O, with F (built at O137), 0.7 Å into the orthorhombic Hf₀.₅Zr₀.₅O₂ from interface 1: O225, 3.2 Å from the defect's centre, with bonds to one Hf, one Si and one Zr", "HSE06": -0.18, "r²SCAN": -0.09, "PBEsol": 0.01}, {"member": "a vacancy of O, with H (built at O137), 0.7 Å into the orthorhombic Hf₀.₅Zr₀.₅O₂ from interface 1: O225, 3.2 Å from the defect's centre, with bonds to one Hf, one Si and one Zr", "HSE06": -0.15, "r²SCAN": -0.08}], "agreement": {"margin": 0.1, "all methods": {"on_each_member's_sign": {"agree": 6, "disagree": 0, "too_close_to_tell": 2}, "on_each_pair's_order": {"agree": 23, "disagree": 0, "too_close_to_tell": 5}}, "r²SCAN against HSE06": {"on_each_member's_sign": {"agree": 6, "disagree": 0, "too_close_to_tell": 2}, "on_each_pair's_order": {"agree": 23, "disagree": 0, "too_close_to_tell": 5}, "mean_difference": 0.0275, "mean_absolute_difference_as_percent_of_the_mean_size": 9.3, "mean_absolute_difference_in_changes_between_members_as_percent_of_their_mean_size": 8.9}, "PBEsol against HSE06": {"on_each_member's_sign": {"agree": 6, "disagree": 0, "too_close_to_tell": 1}, "on_each_pair's_order": {"agree": 18, "disagree": 0, "too_close_to_tell": 3}, "mean_difference": 0.0414, "mean_absolute_difference_as_percent_of_the_mean_size": 14.1, "mean_absolute_difference_in_changes_between_members_as_percent_of_their_mean_size": 15.9}}}, {"quantity": "the added atom's F 1s binding energy from the valence edge of orthorhombic Hf₀.₅Zr₀.₅O₂, in eV, with the defect in charge 0", "methods_and_checks": ["XPS binding energies by ΔSCF in VASP 6.6.1, with plane waves to 420 eV and PAW potentials, in the screened hybrid HSE06, the meta-GGA r²SCAN and the GGA PBEsol, each self-consistent. A binding energy is the total energy with one core electron taken from one atom, less the ground state's, with the atoms held. The valence electrons relax about the hole. The hole is spherical and has no spin, and the other core electrons are frozen, so there are no multiplets, spin–orbit splittings, satellites or widths. The structures were relaxed beforehand in our DFT code's HSE06. The runs have the one k-point (¼, ¼, ¼). The electron leaves the cell, and the hole's periodic images are removed by this study's own solution of Komsa and Pasquarello's model, with the layers' calculated optical permittivities. That leaves a lone hole at its nearest interface, with the thick layer on each side going on for ever, and with any layer of under 8.5 Å between them as it is. No layer has free carriers. The defect has the lowest form that a search found near its site, from starts that were built by rule or proposed by learned potentials. It's named as it was built, and its bonds show what it became. Only a few of the added and near atoms have a hole. Most near ones were picked for a bond to an added atom or for the largest change of their potential in our DFT code, so they aren't typical. Each charge has the spin that a search for lower electronic states found in our DFT code, and keeps it with the hole. Of the charges that stayed at the defect, those given are up to three that HSE06 has lowest as the Fermi level crosses the gap of orthorhombic Hf₀.₅Zr₀.₅O₂, with the one at its top, and the neutral one of a bare O vacancy. None under −4 was tried, and those over +4 only for some impurities and added protons. The defect's own images are removed by that model too, with static permittivities, and its cell is lined up with the clean stack at the far atoms. Each binding energy is calculated as a difference from the same line in a gas, and put on an absolute scale by the measured F 1s at 694.23 eV in HF (as given in Huang, J. Chem. Theory Comput., 20, 7990, 2024). A shift uses no measured value. The valence edge of orthorhombic Hf₀.₅Zr₀.₅O₂ is its bulk's, at the layer's middle in the clean stack, in each functional's own bands, and a crystal's includes spin–orbit coupling. Its distance from this cell's last filled level is our DFT code's, with r²SCAN's for PBEsol. A measurement from the Fermi level is higher by that level's height over the edge. Against measurements, this study's HSE06 values (r²SCAN's at metals) were off on average by 0.32 eV (28.4%) in 55 shifts of atoms at interfaces or defects (with the right sign in 50 of the 51 of 0.3 eV or more), 0.33 eV (12.1%) in 16 shifts between layers (with the right sign in 16 of the 16 of 0.3 eV or more) and 0.42 eV (42% of a typical shift of 1 eV) in 38 lines counted from another element's or from a metal's Fermi level. Our marks are 25% with nine right signs in ten for each of the first two groups, and 0.5 eV for the third. By those, the first misses. Without GeO₂'s values, whose miss led us to change Ge's PAW file, the first group was 0.29 eV (26.6%) off, and the first misses. 49 more measured values have no calculated one. A measured peak's assignment to a bonding is itself often inferred, and some were measured on another shell, as Ga's and Ge's 3d. As a test of the frozen core, HSE06's shifts between gas molecules were set against all-electron ΔSCF in PySCF: F 1s was, on average over 9 shifts, 0.05 eV (3%) off, mostly too large. Each value is one atom's, in one small model, and atoms of one bonding differ by a few tenths of an eV in a glass. The core is frozen but for the hole."], "members": [{"member": "a vacancy of O, with 2 F (built at O137), 0.7 Å into the orthorhombic Hf₀.₅Zr₀.₅O₂ from interface 1: F263, added, with bonds to one Hf and one Zr", "HSE06": 682.51, "r²SCAN": 683.3, "PBEsol": 683.47}, {"member": "a vacancy of O, with F (built at O137), 0.7 Å into the orthorhombic Hf₀.₅Zr₀.₅O₂ from interface 1: F262, added, with bonds to one Hf and one Zr", "HSE06": 682.1, "r²SCAN": 683.01, "PBEsol": 683.32}], "agreement": {"margin": 0.1, "all methods": {"on_each_member's_sign": {"agree": 2, "disagree": 0}, "on_each_pair's_order": {"agree": 1, "disagree": 0}}, "r²SCAN against HSE06": {"on_each_member's_sign": {"agree": 2, "disagree": 0}, "on_each_pair's_order": {"agree": 1, "disagree": 0}, "mean_difference": 0.85, "mean_absolute_difference_as_percent_of_the_mean_size": 0.1, "mean_absolute_difference_in_changes_between_members_as_percent_of_their_mean_size": 29.3}, "PBEsol against HSE06": {"on_each_member's_sign": {"agree": 2, "disagree": 0}, "on_each_pair's_order": {"agree": 1, "disagree": 0}, "mean_difference": 1.09, "mean_absolute_difference_as_percent_of_the_mean_size": 0.2, "mean_absolute_difference_in_changes_between_members_as_percent_of_their_mean_size": 63.4}}}, {"quantity": "the change that the defect makes in an atom's Hf 4f binding energy, in eV, with the defect in charge 0", "methods_and_checks": ["XPS binding energies by ΔSCF in VASP 6.6.1, with plane waves to 420 eV and PAW potentials, in the screened hybrid HSE06, the meta-GGA r²SCAN and the GGA PBEsol, each self-consistent. A binding energy is the total energy with one core electron taken from one atom, less the ground state's, with the atoms held. The valence electrons relax about the hole. The hole is spherical and has no spin, and the other core electrons are frozen, so there are no multiplets, spin–orbit splittings, satellites or widths. The structures were relaxed beforehand in our DFT code's HSE06. The runs have the one k-point (¼, ¼, ¼). The electron leaves the cell, and the hole's periodic images are removed by this study's own solution of Komsa and Pasquarello's model, with the layers' calculated optical permittivities. That leaves a lone hole at its nearest interface, with the thick layer on each side going on for ever, and with any layer of under 8.5 Å between them as it is. No layer has free carriers. The defect has the lowest form that a search found near its site, from starts that were built by rule or proposed by learned potentials. It's named as it was built, and its bonds show what it became. Only a few of the added and near atoms have a hole. Most near ones were picked for a bond to an added atom or for the largest change of their potential in our DFT code, so they aren't typical. Each charge has the spin that a search for lower electronic states found in our DFT code, and keeps it with the hole. Of the charges that stayed at the defect, those given are up to three that HSE06 has lowest as the Fermi level crosses the gap of orthorhombic Hf₀.₅Zr₀.₅O₂, with the one at its top, and the neutral one of a bare O vacancy. None under −4 was tried, and those over +4 only for some impurities and added protons. The defect's own images are removed by that model too, with static permittivities, and its cell is lined up with the clean stack at the far atoms. Each binding energy is calculated as a difference from the same line in a gas. A shift uses no measured value. The valence edge of orthorhombic Hf₀.₅Zr₀.₅O₂ is its bulk's, at the layer's middle in the clean stack, in each functional's own bands, and a crystal's includes spin–orbit coupling. Its distance from this cell's last filled level is our DFT code's, with r²SCAN's for PBEsol. A measurement from the Fermi level is higher by that level's height over the edge. Against measurements, this study's HSE06 values (r²SCAN's at metals) were off on average by 0.32 eV (28.4%) in 55 shifts of atoms at interfaces or defects (with the right sign in 50 of the 51 of 0.3 eV or more), 0.33 eV (12.1%) in 16 shifts between layers (with the right sign in 16 of the 16 of 0.3 eV or more) and 0.42 eV (42% of a typical shift of 1 eV) in 38 lines counted from another element's or from a metal's Fermi level. Our marks are 25% with nine right signs in ten for each of the first two groups, and 0.5 eV for the third. By those, the first misses. Without GeO₂'s values, whose miss led us to change Ge's PAW file, the first group was 0.29 eV (26.6%) off, and the first misses. 49 more measured values have no calculated one. A measured peak's assignment to a bonding is itself often inferred, and some were measured on another shell, as Ga's and Ge's 3d. As a test of the frozen core, HSE06's shifts between gas molecules were set against all-electron ΔSCF in PySCF: Hf 4f was, on average over 3 shifts, 0.29 eV (21%) too large. Each value is one atom's, in one small model, and atoms of one bonding differ by a few tenths of an eV in a glass. The core is frozen but for the hole."], "members": [{"member": "a vacancy of O, with 2 F (built at O137), 0.7 Å into the orthorhombic Hf₀.₅Zr₀.₅O₂ from interface 1: Hf49, bonded to the added F, with bonds to five O and two F", "HSE06": 0.73, "r²SCAN": 0.69, "PBEsol": 0.64}, {"member": "a vacancy of O, with 2 H (built at O137), 0.9 Å into the orthorhombic Hf₀.₅Zr₀.₅O₂ from interface 1: Hf49, bonded to the added H, with bonds to seven O and one H", "HSE06": 0.05, "r²SCAN": 0.05, "PBEsol": 0.04}], "agreement": {"margin": 0.1, "all methods": {"on_each_member's_sign": {"agree": 1, "disagree": 0, "too_close_to_tell": 1}, "on_each_pair's_order": {"agree": 1, "disagree": 0}}, "r²SCAN against HSE06": {"on_each_member's_sign": {"agree": 1, "disagree": 0, "too_close_to_tell": 1}, "on_each_pair's_order": {"agree": 1, "disagree": 0}, "mean_difference": -0.02, "mean_absolute_difference_as_percent_of_the_mean_size": 5.1, "mean_absolute_difference_in_changes_between_members_as_percent_of_their_mean_size": 5.9}, "PBEsol against HSE06": {"on_each_member's_sign": {"agree": 1, "disagree": 0, "too_close_to_tell": 1}, "on_each_pair's_order": {"agree": 1, "disagree": 0}, "mean_difference": -0.05, "mean_absolute_difference_as_percent_of_the_mean_size": 12.8, "mean_absolute_difference_in_changes_between_members_as_percent_of_their_mean_size": 11.8}}}, {"quantity": "the change that the defect makes in an atom's Zr 3d binding energy, in eV, with the defect in charge 0", "methods_and_checks": ["XPS binding energies by ΔSCF in VASP 6.6.1, with plane waves to 420 eV and PAW potentials, in the screened hybrid HSE06, the meta-GGA r²SCAN and the GGA PBEsol, each self-consistent. A binding energy is the total energy with one core electron taken from one atom, less the ground state's, with the atoms held. The valence electrons relax about the hole. The hole is spherical and has no spin, and the other core electrons are frozen, so there are no multiplets, spin–orbit splittings, satellites or widths. The structures were relaxed beforehand in our DFT code's HSE06. The runs have the one k-point (¼, ¼, ¼). The electron leaves the cell, and the hole's periodic images are removed by this study's own solution of Komsa and Pasquarello's model, with the layers' calculated optical permittivities. That leaves a lone hole at its nearest interface, with the thick layer on each side going on for ever, and with any layer of under 8.5 Å between them as it is. No layer has free carriers. The defect has the lowest form that a search found near its site, from starts that were built by rule or proposed by learned potentials. It's named as it was built, and its bonds show what it became. Only a few of the added and near atoms have a hole. Most near ones were picked for a bond to an added atom or for the largest change of their potential in our DFT code, so they aren't typical. Each charge has the spin that a search for lower electronic states found in our DFT code, and keeps it with the hole. Of the charges that stayed at the defect, those given are up to three that HSE06 has lowest as the Fermi level crosses the gap of orthorhombic Hf₀.₅Zr₀.₅O₂, with the one at its top, and the neutral one of a bare O vacancy. None under −4 was tried, and those over +4 only for some impurities and added protons. The defect's own images are removed by that model too, with static permittivities, and its cell is lined up with the clean stack at the far atoms. Each binding energy is calculated as a difference from the same line in a gas. A shift uses no measured value. The valence edge of orthorhombic Hf₀.₅Zr₀.₅O₂ is its bulk's, at the layer's middle in the clean stack, in each functional's own bands, and a crystal's includes spin–orbit coupling. Its distance from this cell's last filled level is our DFT code's, with r²SCAN's for PBEsol. A measurement from the Fermi level is higher by that level's height over the edge. Against measurements, this study's HSE06 values (r²SCAN's at metals) were off on average by 0.32 eV (28.4%) in 55 shifts of atoms at interfaces or defects (with the right sign in 50 of the 51 of 0.3 eV or more), 0.33 eV (12.1%) in 16 shifts between layers (with the right sign in 16 of the 16 of 0.3 eV or more) and 0.42 eV (42% of a typical shift of 1 eV) in 38 lines counted from another element's or from a metal's Fermi level. Our marks are 25% with nine right signs in ten for each of the first two groups, and 0.5 eV for the third. By those, the first misses. Without GeO₂'s values, whose miss led us to change Ge's PAW file, the first group was 0.29 eV (26.6%) off, and the first misses. 49 more measured values have no calculated one. A measured peak's assignment to a bonding is itself often inferred, and some were measured on another shell, as Ga's and Ge's 3d. As a test of the frozen core, HSE06's shifts between gas molecules were set against all-electron ΔSCF in PySCF: Zr 3d was, in one shift, 0.09 eV (4%) too large. Each value is one atom's, in one small model, and atoms of one bonding differ by a few tenths of an eV in a glass. The core is frozen but for the hole."], "members": [{"member": "a vacancy of O, with 2 F (built at O137), 0.7 Å into the orthorhombic Hf₀.₅Zr₀.₅O₂ from interface 1: Zr45, bonded to the added F, with bonds to five O and two F", "HSE06": 0.64, "r²SCAN": 0.59, "PBEsol": 0.53}, {"member": "a vacancy of O, with 2 H (built at O137), 0.9 Å into the orthorhombic Hf₀.₅Zr₀.₅O₂ from interface 1: Zr45, bonded to the added H, with bonds to six O and two H", "HSE06": -0.2, "r²SCAN": -0.17, "PBEsol": -0.19}, {"member": "a vacancy of O, with Cl (built at O137), 0.6 Å into the orthorhombic Hf₀.₅Zr₀.₅O₂ from interface 1: Zr45, bonded to the added Cl, with bonds to six O and one Cl", "HSE06": -1.71, "r²SCAN": -1.43, "PBEsol": -1.08}, {"member": "a vacancy of O, with F (built at O137), 0.7 Å into the orthorhombic Hf₀.₅Zr₀.₅O₂ from interface 1: Zr45, bonded to the added F, with bonds to six O and one F", "HSE06": -1.51, "r²SCAN": -1.22, "PBEsol": -0.85}, {"member": "a vacancy of O, with H (built at O137), 0.7 Å into the orthorhombic Hf₀.₅Zr₀.₅O₂ from interface 1: Zr45, bonded to the added H, with bonds to six O and one H", "HSE06": -1.62, "r²SCAN": -1.37, "PBEsol": -1.04}], "agreement": {"margin": 0.1, "all methods": {"on_each_member's_sign": {"agree": 5, "disagree": 0}, "on_each_pair's_order": {"agree": 9, "disagree": 0, "too_close_to_tell": 1}}, "r²SCAN against HSE06": {"on_each_member's_sign": {"agree": 5, "disagree": 0}, "on_each_pair's_order": {"agree": 9, "disagree": 0, "too_close_to_tell": 1}, "mean_difference": 0.16, "mean_absolute_difference_as_percent_of_the_mean_size": 15.8, "mean_absolute_difference_in_changes_between_members_as_percent_of_their_mean_size": 15.2}, "PBEsol against HSE06": {"on_each_member's_sign": {"agree": 5, "disagree": 0}, "on_each_pair's_order": {"agree": 9, "disagree": 0, "too_close_to_tell": 1}, "mean_difference": 0.354, "mean_absolute_difference_as_percent_of_the_mean_size": 35.0, "mean_absolute_difference_in_changes_between_members_as_percent_of_their_mean_size": 35.3}}}, {"quantity": "the change that the defect makes in an atom's Hf 4f binding energy, in eV, with the defect in charge +1", "methods_and_checks": ["XPS binding energies by ΔSCF in VASP 6.6.1, with plane waves to 420 eV and PAW potentials, in the screened hybrid HSE06, the meta-GGA r²SCAN and the GGA PBEsol, each self-consistent. A binding energy is the total energy with one core electron taken from one atom, less the ground state's, with the atoms held. The valence electrons relax about the hole. The hole is spherical and has no spin, and the other core electrons are frozen, so there are no multiplets, spin–orbit splittings, satellites or widths. The structures were relaxed beforehand in our DFT code's HSE06. The runs have the one k-point (¼, ¼, ¼). The electron leaves the cell, and the hole's periodic images are removed by this study's own solution of Komsa and Pasquarello's model, with the layers' calculated optical permittivities. That leaves a lone hole at its nearest interface, with the thick layer on each side going on for ever, and with any layer of under 8.5 Å between them as it is. No layer has free carriers. The defect has the lowest form that a search found near its site, from starts that were built by rule or proposed by learned potentials. It's named as it was built, and its bonds show what it became. Only a few of the added and near atoms have a hole. Most near ones were picked for a bond to an added atom or for the largest change of their potential in our DFT code, so they aren't typical. Each charge has the spin that a search for lower electronic states found in our DFT code, and keeps it with the hole. Of the charges that stayed at the defect, those given are up to three that HSE06 has lowest as the Fermi level crosses the gap of orthorhombic Hf₀.₅Zr₀.₅O₂, with the one at its top, and the neutral one of a bare O vacancy. None under −4 was tried, and those over +4 only for some impurities and added protons. The defect's own images are removed by that model too, with static permittivities, and its cell is lined up with the clean stack at the far atoms. Each binding energy is calculated as a difference from the same line in a gas. A shift uses no measured value. The valence edge of orthorhombic Hf₀.₅Zr₀.₅O₂ is its bulk's, at the layer's middle in the clean stack, in each functional's own bands, and a crystal's includes spin–orbit coupling. Its distance from this cell's last filled level is our DFT code's, with r²SCAN's for PBEsol. A measurement from the Fermi level is higher by that level's height over the edge. Against measurements, this study's HSE06 values (r²SCAN's at metals) were off on average by 0.32 eV (28.4%) in 55 shifts of atoms at interfaces or defects (with the right sign in 50 of the 51 of 0.3 eV or more), 0.33 eV (12.1%) in 16 shifts between layers (with the right sign in 16 of the 16 of 0.3 eV or more) and 0.42 eV (42% of a typical shift of 1 eV) in 38 lines counted from another element's or from a metal's Fermi level. Our marks are 25% with nine right signs in ten for each of the first two groups, and 0.5 eV for the third. By those, the first misses. Without GeO₂'s values, whose miss led us to change Ge's PAW file, the first group was 0.29 eV (26.6%) off, and the first misses. 49 more measured values have no calculated one. A measured peak's assignment to a bonding is itself often inferred, and some were measured on another shell, as Ga's and Ge's 3d. As a test of the frozen core, HSE06's shifts between gas molecules were set against all-electron ΔSCF in PySCF: Hf 4f was, on average over 3 shifts, 0.29 eV (21%) too large. Each value is one atom's, in one small model, and atoms of one bonding differ by a few tenths of an eV in a glass. The core is frozen but for the hole."], "members": [{"member": "a vacancy of O, with Cl (built at O137), 0.6 Å into the orthorhombic Hf₀.₅Zr₀.₅O₂ from interface 1: Hf49, bonded to the added Cl, with bonds to seven O and one Cl", "HSE06": 0.64, "r²SCAN": 0.61, "PBEsol": 0.55}, {"member": "a vacancy of O, with F (built at O137), 0.7 Å into the orthorhombic Hf₀.₅Zr₀.₅O₂ from interface 1: Hf49, bonded to the added F, with bonds to seven O and one F", "HSE06": 0.78, "r²SCAN": 0.74, "PBEsol": 0.69}, {"member": "a vacancy of O, with H (built at O137), 0.8 Å into the orthorhombic Hf₀.₅Zr₀.₅O₂ from interface 1: Hf49, bonded to the added H, with bonds to seven O and one H", "HSE06": 0.44, "r²SCAN": 0.42, "PBEsol": 0.37}, {"member": "a vacancy of O, with N (built at O137), 0.6 Å into the orthorhombic Hf₀.₅Zr₀.₅O₂ from interface 1: Hf49, bonded to the added N, with bonds to six O and one N", "note": "With the defect in charge +1, 4 bonds beyond the defect's own atoms have formed or broken, so the changes include a rearrangement of the stack.", "HSE06": 0.0, "r²SCAN": -0.02, "PBEsol": -0.02}], "agreement": {"margin": 0.1, "all methods": {"on_each_member's_sign": {"agree": 3, "disagree": 0, "too_close_to_tell": 1}, "on_each_pair's_order": {"agree": 6, "disagree": 0}}, "r²SCAN against HSE06": {"on_each_member's_sign": {"agree": 3, "disagree": 0, "too_close_to_tell": 1}, "on_each_pair's_order": {"agree": 6, "disagree": 0}, "mean_difference": -0.0275, "mean_absolute_difference_as_percent_of_the_mean_size": 5.9, "mean_absolute_difference_in_changes_between_members_as_percent_of_their_mean_size": 2.8}, "PBEsol against HSE06": {"on_each_member's_sign": {"agree": 3, "disagree": 0, "too_close_to_tell": 1}, "on_each_pair's_order": {"agree": 6, "disagree": 0}, "mean_difference": -0.0675, "mean_absolute_difference_as_percent_of_the_mean_size": 14.5, "mean_absolute_difference_in_changes_between_members_as_percent_of_their_mean_size": 9.1}}}, {"quantity": "the change that the defect makes in an atom's Hf 4f binding energy, in eV, with the defect in charge −1", "methods_and_checks": ["XPS binding energies by ΔSCF in VASP 6.6.1, with plane waves to 420 eV and PAW potentials, in the screened hybrid HSE06, the meta-GGA r²SCAN and the GGA PBEsol, each self-consistent. A binding energy is the total energy with one core electron taken from one atom, less the ground state's, with the atoms held. The valence electrons relax about the hole. The hole is spherical and has no spin, and the other core electrons are frozen, so there are no multiplets, spin–orbit splittings, satellites or widths. The structures were relaxed beforehand in our DFT code's HSE06. The runs have the one k-point (¼, ¼, ¼). The electron leaves the cell, and the hole's periodic images are removed by this study's own solution of Komsa and Pasquarello's model, with the layers' calculated optical permittivities. That leaves a lone hole at its nearest interface, with the thick layer on each side going on for ever, and with any layer of under 8.5 Å between them as it is. No layer has free carriers. The defect has the lowest form that a search found near its site, from starts that were built by rule or proposed by learned potentials. It's named as it was built, and its bonds show what it became. Only a few of the added and near atoms have a hole. Most near ones were picked for a bond to an added atom or for the largest change of their potential in our DFT code, so they aren't typical. Each charge has the spin that a search for lower electronic states found in our DFT code, and keeps it with the hole. Of the charges that stayed at the defect, those given are up to three that HSE06 has lowest as the Fermi level crosses the gap of orthorhombic Hf₀.₅Zr₀.₅O₂, with the one at its top, and the neutral one of a bare O vacancy. None under −4 was tried, and those over +4 only for some impurities and added protons. The defect's own images are removed by that model too, with static permittivities, and its cell is lined up with the clean stack at the far atoms. Each binding energy is calculated as a difference from the same line in a gas. A shift uses no measured value. The valence edge of orthorhombic Hf₀.₅Zr₀.₅O₂ is its bulk's, at the layer's middle in the clean stack, in each functional's own bands, and a crystal's includes spin–orbit coupling. Its distance from this cell's last filled level is our DFT code's, with r²SCAN's for PBEsol. A measurement from the Fermi level is higher by that level's height over the edge. Against measurements, this study's HSE06 values (r²SCAN's at metals) were off on average by 0.32 eV (28.4%) in 55 shifts of atoms at interfaces or defects (with the right sign in 50 of the 51 of 0.3 eV or more), 0.33 eV (12.1%) in 16 shifts between layers (with the right sign in 16 of the 16 of 0.3 eV or more) and 0.42 eV (42% of a typical shift of 1 eV) in 38 lines counted from another element's or from a metal's Fermi level. Our marks are 25% with nine right signs in ten for each of the first two groups, and 0.5 eV for the third. By those, the first misses. Without GeO₂'s values, whose miss led us to change Ge's PAW file, the first group was 0.29 eV (26.6%) off, and the first misses. 49 more measured values have no calculated one. A measured peak's assignment to a bonding is itself often inferred, and some were measured on another shell, as Ga's and Ge's 3d. As a test of the frozen core, HSE06's shifts between gas molecules were set against all-electron ΔSCF in PySCF: Hf 4f was, on average over 3 shifts, 0.29 eV (21%) too large. Each value is one atom's, in one small model, and atoms of one bonding differ by a few tenths of an eV in a glass. The core is frozen but for the hole."], "members": [{"member": "a vacancy of O, with Cl (built at O137), 0.6 Å into the orthorhombic Hf₀.₅Zr₀.₅O₂ from interface 1: Hf49, bonded to the added Cl, with bonds to seven O and one Cl", "r²SCAN": -0.39, "PBEsol": -0.35}, {"member": "a vacancy of O, with F (built at O137), 0.7 Å into the orthorhombic Hf₀.₅Zr₀.₅O₂ from interface 1: Hf49, bonded to the added F, with bonds to six O and one F", "r²SCAN": -0.42, "PBEsol": -0.35}, {"member": "a vacancy of O, with N (built at O137), 0.8 Å into the orthorhombic Hf₀.₅Zr₀.₅O₂ from interface 1: Hf49, bonded to the added N, with bonds to five O and one N", "HSE06": -0.99, "r²SCAN": -0.95, "PBEsol": -0.88}], "agreement": {"margin": 0.1, "all methods": {"on_each_member's_sign": {"agree": 3, "disagree": 0}, "on_each_pair's_order": {"agree": 2, "disagree": 0, "too_close_to_tell": 1}}, "PBEsol against r²SCAN": {"on_each_member's_sign": {"agree": 3, "disagree": 0}, "on_each_pair's_order": {"agree": 2, "disagree": 0, "too_close_to_tell": 1}, "mean_difference": 0.06, "mean_absolute_difference_as_percent_of_the_mean_size": 10.2, "mean_absolute_difference_in_changes_between_members_as_percent_of_their_mean_size": 5.4}}}, {"quantity": "the change that the defect makes in an atom's O 1s binding energy, in eV, with the defect in charge +1", "methods_and_checks": ["XPS binding energies by ΔSCF in VASP 6.6.1, with plane waves to 420 eV and PAW potentials, in the screened hybrid HSE06, the meta-GGA r²SCAN and the GGA PBEsol, each self-consistent. A binding energy is the total energy with one core electron taken from one atom, less the ground state's, with the atoms held. The valence electrons relax about the hole. The hole is spherical and has no spin, and the other core electrons are frozen, so there are no multiplets, spin–orbit splittings, satellites or widths. The structures were relaxed beforehand in our DFT code's HSE06. The runs have the one k-point (¼, ¼, ¼). The electron leaves the cell, and the hole's periodic images are removed by this study's own solution of Komsa and Pasquarello's model, with the layers' calculated optical permittivities. That leaves a lone hole at its nearest interface, with the thick layer on each side going on for ever, and with any layer of under 8.5 Å between them as it is. No layer has free carriers. The defect has the lowest form that a search found near its site, from starts that were built by rule or proposed by learned potentials. It's named as it was built, and its bonds show what it became. Only a few of the added and near atoms have a hole. Most near ones were picked for a bond to an added atom or for the largest change of their potential in our DFT code, so they aren't typical. Each charge has the spin that a search for lower electronic states found in our DFT code, and keeps it with the hole. Of the charges that stayed at the defect, those given are up to three that HSE06 has lowest as the Fermi level crosses the gap of orthorhombic Hf₀.₅Zr₀.₅O₂, with the one at its top, and the neutral one of a bare O vacancy. None under −4 was tried, and those over +4 only for some impurities and added protons. The defect's own images are removed by that model too, with static permittivities, and its cell is lined up with the clean stack at the far atoms. Each binding energy is calculated as a difference from the same line in a gas, and put on an absolute scale by the measured O 1s at 539.9 eV in H₂O (as given in Huang, J. Chem. Theory Comput., 20, 7990, 2024). A shift uses no measured value. The valence edge of orthorhombic Hf₀.₅Zr₀.₅O₂ is its bulk's, at the layer's middle in the clean stack, in each functional's own bands, and a crystal's includes spin–orbit coupling. Its distance from this cell's last filled level is our DFT code's, with r²SCAN's for PBEsol. A measurement from the Fermi level is higher by that level's height over the edge. Against measurements, this study's HSE06 values (r²SCAN's at metals) were off on average by 0.32 eV (28.4%) in 55 shifts of atoms at interfaces or defects (with the right sign in 50 of the 51 of 0.3 eV or more), 0.33 eV (12.1%) in 16 shifts between layers (with the right sign in 16 of the 16 of 0.3 eV or more) and 0.42 eV (42% of a typical shift of 1 eV) in 38 lines counted from another element's or from a metal's Fermi level. Our marks are 25% with nine right signs in ten for each of the first two groups, and 0.5 eV for the third. By those, the first misses. Without GeO₂'s values, whose miss led us to change Ge's PAW file, the first group was 0.29 eV (26.6%) off, and the first misses. 49 more measured values have no calculated one. A measured peak's assignment to a bonding is itself often inferred, and some were measured on another shell, as Ga's and Ge's 3d. Of the shifts in the first two groups, O's 12 were 0.50 eV (32.1%) off. As a test of the frozen core, HSE06's shifts between gas molecules were set against all-electron ΔSCF in PySCF: O 1s was, on average over 15 shifts, 0.02 eV (1%) off. Each value is one atom's, in one small model, and atoms of one bonding differ by a few tenths of an eV in a glass. The core is frozen but for the hole."], "members": [{"member": "a vacancy of O, with Cl (built at O137), 0.6 Å into the orthorhombic Hf₀.₅Zr₀.₅O₂ from interface 1: O205, 2.9 Å from the defect's centre, with bonds to one Hf, one Si and one Zr", "HSE06": 0.09, "r²SCAN": 0.08, "PBEsol": 0.07}, {"member": "a vacancy of O, with F (built at O137), 0.7 Å into the orthorhombic Hf₀.₅Zr₀.₅O₂ from interface 1: O225, 3.0 Å from the defect's centre, with bonds to one Hf, one Si and one Zr", "HSE06": 0.37, "r²SCAN": 0.35, "PBEsol": 0.32}, {"member": "a vacancy of O, with H (built at O137), 0.8 Å into the orthorhombic Hf₀.₅Zr₀.₅O₂ from interface 1: O225, 3.0 Å from the defect's centre, with bonds to one Hf, one Si and one Zr", "HSE06": 0.36, "r²SCAN": 0.34, "PBEsol": 0.32}, {"member": "a vacancy of O, with N (built at O137), 0.6 Å into the orthorhombic Hf₀.₅Zr₀.₅O₂ from interface 1: O229, 2.6 Å from the defect's centre, with bonds to one Hf and one Si", "note": "With the defect in charge +1, 4 bonds beyond the defect's own atoms have formed or broken, so the changes include a rearrangement of the stack.", "HSE06": 0.27, "r²SCAN": 0.25, "PBEsol": 0.26}], "agreement": {"margin": 0.1, "all methods": {"on_each_member's_sign": {"agree": 3, "disagree": 0, "too_close_to_tell": 1}, "on_each_pair's_order": {"agree": 3, "disagree": 0, "too_close_to_tell": 3}}, "r²SCAN against HSE06": {"on_each_member's_sign": {"agree": 3, "disagree": 0, "too_close_to_tell": 1}, "on_each_pair's_order": {"agree": 3, "disagree": 0, "too_close_to_tell": 3}, "mean_difference": -0.0175, "mean_absolute_difference_as_percent_of_the_mean_size": 6.4, "mean_absolute_difference_in_changes_between_members_as_percent_of_their_mean_size": 3.2}, "PBEsol against HSE06": {"on_each_member's_sign": {"agree": 3, "disagree": 0, "too_close_to_tell": 1}, "on_each_pair's_order": {"agree": 3, "disagree": 0, "too_close_to_tell": 3}, "mean_difference": -0.03, "mean_absolute_difference_as_percent_of_the_mean_size": 11.0, "mean_absolute_difference_in_changes_between_members_as_percent_of_their_mean_size": 15.1}}}, {"quantity": "the change that the defect makes in an atom's O 1s binding energy, in eV, with the defect in charge −1", "methods_and_checks": ["XPS binding energies by ΔSCF in VASP 6.6.1, with plane waves to 420 eV and PAW potentials, in the screened hybrid HSE06, the meta-GGA r²SCAN and the GGA PBEsol, each self-consistent. A binding energy is the total energy with one core electron taken from one atom, less the ground state's, with the atoms held. The valence electrons relax about the hole. The hole is spherical and has no spin, and the other core electrons are frozen, so there are no multiplets, spin–orbit splittings, satellites or widths. The structures were relaxed beforehand in our DFT code's HSE06. The runs have the one k-point (¼, ¼, ¼). The electron leaves the cell, and the hole's periodic images are removed by this study's own solution of Komsa and Pasquarello's model, with the layers' calculated optical permittivities. That leaves a lone hole at its nearest interface, with the thick layer on each side going on for ever, and with any layer of under 8.5 Å between them as it is. No layer has free carriers. The defect has the lowest form that a search found near its site, from starts that were built by rule or proposed by learned potentials. It's named as it was built, and its bonds show what it became. Only a few of the added and near atoms have a hole. Most near ones were picked for a bond to an added atom or for the largest change of their potential in our DFT code, so they aren't typical. Each charge has the spin that a search for lower electronic states found in our DFT code, and keeps it with the hole. Of the charges that stayed at the defect, those given are up to three that HSE06 has lowest as the Fermi level crosses the gap of orthorhombic Hf₀.₅Zr₀.₅O₂, with the one at its top, and the neutral one of a bare O vacancy. None under −4 was tried, and those over +4 only for some impurities and added protons. The defect's own images are removed by that model too, with static permittivities, and its cell is lined up with the clean stack at the far atoms. Each binding energy is calculated as a difference from the same line in a gas, and put on an absolute scale by the measured O 1s at 539.9 eV in H₂O (as given in Huang, J. Chem. Theory Comput., 20, 7990, 2024). A shift uses no measured value. The valence edge of orthorhombic Hf₀.₅Zr₀.₅O₂ is its bulk's, at the layer's middle in the clean stack, in each functional's own bands, and a crystal's includes spin–orbit coupling. Its distance from this cell's last filled level is our DFT code's, with r²SCAN's for PBEsol. A measurement from the Fermi level is higher by that level's height over the edge. Against measurements, this study's HSE06 values (r²SCAN's at metals) were off on average by 0.32 eV (28.4%) in 55 shifts of atoms at interfaces or defects (with the right sign in 50 of the 51 of 0.3 eV or more), 0.33 eV (12.1%) in 16 shifts between layers (with the right sign in 16 of the 16 of 0.3 eV or more) and 0.42 eV (42% of a typical shift of 1 eV) in 38 lines counted from another element's or from a metal's Fermi level. Our marks are 25% with nine right signs in ten for each of the first two groups, and 0.5 eV for the third. By those, the first misses. Without GeO₂'s values, whose miss led us to change Ge's PAW file, the first group was 0.29 eV (26.6%) off, and the first misses. 49 more measured values have no calculated one. A measured peak's assignment to a bonding is itself often inferred, and some were measured on another shell, as Ga's and Ge's 3d. Of the shifts in the first two groups, O's 12 were 0.50 eV (32.1%) off. As a test of the frozen core, HSE06's shifts between gas molecules were set against all-electron ΔSCF in PySCF: O 1s was, on average over 15 shifts, 0.02 eV (1%) off. Each value is one atom's, in one small model, and atoms of one bonding differ by a few tenths of an eV in a glass. The core is frozen but for the hole."], "members": [{"member": "a vacancy of O, with Cl (built at O137), 0.6 Å into the orthorhombic Hf₀.₅Zr₀.₅O₂ from interface 1: O205, 3.0 Å from the defect's centre, with bonds to one Hf, one Si and one Zr", "HSE06": -0.55, "r²SCAN": -0.54, "PBEsol": -0.53}, {"member": "a vacancy of O, with F (built at O137), 0.7 Å into the orthorhombic Hf₀.₅Zr₀.₅O₂ from interface 1: O225, 3.1 Å from the defect's centre, with bonds to one Hf, one Si and one Zr", "HSE06": -0.51, "r²SCAN": -0.46, "PBEsol": -0.41}, {"member": "a vacancy of O, with N (built at O137), 0.8 Å into the orthorhombic Hf₀.₅Zr₀.₅O₂ from interface 1: O229, 2.9 Å from the defect's centre, with bonds to one Hf and one Si", "HSE06": -0.28, "r²SCAN": -0.27, "PBEsol": -0.26}], "agreement": {"margin": 0.1, "all methods": {"on_each_member's_sign": {"agree": 3, "disagree": 0}, "on_each_pair's_order": {"agree": 2, "disagree": 0, "too_close_to_tell": 1}}, "r²SCAN against HSE06": {"on_each_member's_sign": {"agree": 3, "disagree": 0}, "on_each_pair's_order": {"agree": 2, "disagree": 0, "too_close_to_tell": 1}, "mean_difference": 0.0233, "mean_absolute_difference_as_percent_of_the_mean_size": 5.2, "mean_absolute_difference_in_changes_between_members_as_percent_of_their_mean_size": 14.8}, "PBEsol against HSE06": {"on_each_member's_sign": {"agree": 3, "disagree": 0}, "on_each_pair's_order": {"agree": 2, "disagree": 0, "too_close_to_tell": 1}, "mean_difference": 0.0467, "mean_absolute_difference_as_percent_of_the_mean_size": 10.4, "mean_absolute_difference_in_changes_between_members_as_percent_of_their_mean_size": 29.6}}}, {"quantity": "the change that the defect makes in an atom's Zr 3d binding energy, in eV, with the defect in charge +1", "methods_and_checks": ["XPS binding energies by ΔSCF in VASP 6.6.1, with plane waves to 420 eV and PAW potentials, in the screened hybrid HSE06, the meta-GGA r²SCAN and the GGA PBEsol, each self-consistent. A binding energy is the total energy with one core electron taken from one atom, less the ground state's, with the atoms held. The valence electrons relax about the hole. The hole is spherical and has no spin, and the other core electrons are frozen, so there are no multiplets, spin–orbit splittings, satellites or widths. The structures were relaxed beforehand in our DFT code's HSE06. The runs have the one k-point (¼, ¼, ¼). The electron leaves the cell, and the hole's periodic images are removed by this study's own solution of Komsa and Pasquarello's model, with the layers' calculated optical permittivities. That leaves a lone hole at its nearest interface, with the thick layer on each side going on for ever, and with any layer of under 8.5 Å between them as it is. No layer has free carriers. The defect has the lowest form that a search found near its site, from starts that were built by rule or proposed by learned potentials. It's named as it was built, and its bonds show what it became. Only a few of the added and near atoms have a hole. Most near ones were picked for a bond to an added atom or for the largest change of their potential in our DFT code, so they aren't typical. Each charge has the spin that a search for lower electronic states found in our DFT code, and keeps it with the hole. Of the charges that stayed at the defect, those given are up to three that HSE06 has lowest as the Fermi level crosses the gap of orthorhombic Hf₀.₅Zr₀.₅O₂, with the one at its top, and the neutral one of a bare O vacancy. None under −4 was tried, and those over +4 only for some impurities and added protons. The defect's own images are removed by that model too, with static permittivities, and its cell is lined up with the clean stack at the far atoms. Each binding energy is calculated as a difference from the same line in a gas. A shift uses no measured value. The valence edge of orthorhombic Hf₀.₅Zr₀.₅O₂ is its bulk's, at the layer's middle in the clean stack, in each functional's own bands, and a crystal's includes spin–orbit coupling. Its distance from this cell's last filled level is our DFT code's, with r²SCAN's for PBEsol. A measurement from the Fermi level is higher by that level's height over the edge. Against measurements, this study's HSE06 values (r²SCAN's at metals) were off on average by 0.32 eV (28.4%) in 55 shifts of atoms at interfaces or defects (with the right sign in 50 of the 51 of 0.3 eV or more), 0.33 eV (12.1%) in 16 shifts between layers (with the right sign in 16 of the 16 of 0.3 eV or more) and 0.42 eV (42% of a typical shift of 1 eV) in 38 lines counted from another element's or from a metal's Fermi level. Our marks are 25% with nine right signs in ten for each of the first two groups, and 0.5 eV for the third. By those, the first misses. Without GeO₂'s values, whose miss led us to change Ge's PAW file, the first group was 0.29 eV (26.6%) off, and the first misses. 49 more measured values have no calculated one. A measured peak's assignment to a bonding is itself often inferred, and some were measured on another shell, as Ga's and Ge's 3d. As a test of the frozen core, HSE06's shifts between gas molecules were set against all-electron ΔSCF in PySCF: Zr 3d was, in one shift, 0.09 eV (4%) too large. Each value is one atom's, in one small model, and atoms of one bonding differ by a few tenths of an eV in a glass. The core is frozen but for the hole."], "members": [{"member": "a vacancy of O, with Cl (built at O137), 0.6 Å into the orthorhombic Hf₀.₅Zr₀.₅O₂ from interface 1: Zr45, bonded to the added Cl, with bonds to six O and one Cl", "HSE06": 0.45, "r²SCAN": 0.42, "PBEsol": 0.36}, {"member": "a vacancy of O, with F (built at O137), 0.7 Å into the orthorhombic Hf₀.₅Zr₀.₅O₂ from interface 1: Zr45, bonded to the added F, with bonds to six O and one F", "HSE06": 0.84, "r²SCAN": 0.79, "PBEsol": 0.73}, {"member": "a vacancy of O, with H (built at O137), 0.8 Å into the orthorhombic Hf₀.₅Zr₀.₅O₂ from interface 1: Zr45, bonded to the added H, with bonds to six O and one H", "HSE06": 0.57, "r²SCAN": 0.54, "PBEsol": 0.48}, {"member": "a vacancy of O, with N (built at O137), 0.6 Å into the orthorhombic Hf₀.₅Zr₀.₅O₂ from interface 1: Zr45, bonded to the added N, with bonds to seven O and one N", "note": "With the defect in charge +1, 4 bonds beyond the defect's own atoms have formed or broken, so the changes include a rearrangement of the stack.", "HSE06": 0.06, "r²SCAN": 0.06, "PBEsol": 0.06}], "agreement": {"margin": 0.1, "all methods": {"on_each_member's_sign": {"agree": 3, "disagree": 0, "too_close_to_tell": 1}, "on_each_pair's_order": {"agree": 6, "disagree": 0}}, "r²SCAN against HSE06": {"on_each_member's_sign": {"agree": 3, "disagree": 0, "too_close_to_tell": 1}, "on_each_pair's_order": {"agree": 6, "disagree": 0}, "mean_difference": -0.0275, "mean_absolute_difference_as_percent_of_the_mean_size": 5.7, "mean_absolute_difference_in_changes_between_members_as_percent_of_their_mean_size": 6.1}, "PBEsol against HSE06": {"on_each_member's_sign": {"agree": 3, "disagree": 0, "too_close_to_tell": 1}, "on_each_pair's_order": {"agree": 6, "disagree": 0}, "mean_difference": -0.0725, "mean_absolute_difference_as_percent_of_the_mean_size": 15.1, "mean_absolute_difference_in_changes_between_members_as_percent_of_their_mean_size": 13.4}}}, {"quantity": "the change that the defect makes in an atom's Zr 3d binding energy, in eV, with the defect in charge −1", "methods_and_checks": ["XPS binding energies by ΔSCF in VASP 6.6.1, with plane waves to 420 eV and PAW potentials, in the screened hybrid HSE06, the meta-GGA r²SCAN and the GGA PBEsol, each self-consistent. A binding energy is the total energy with one core electron taken from one atom, less the ground state's, with the atoms held. The valence electrons relax about the hole. The hole is spherical and has no spin, and the other core electrons are frozen, so there are no multiplets, spin–orbit splittings, satellites or widths. The structures were relaxed beforehand in our DFT code's HSE06. The runs have the one k-point (¼, ¼, ¼). The electron leaves the cell, and the hole's periodic images are removed by this study's own solution of Komsa and Pasquarello's model, with the layers' calculated optical permittivities. That leaves a lone hole at its nearest interface, with the thick layer on each side going on for ever, and with any layer of under 8.5 Å between them as it is. No layer has free carriers. The defect has the lowest form that a search found near its site, from starts that were built by rule or proposed by learned potentials. It's named as it was built, and its bonds show what it became. Only a few of the added and near atoms have a hole. Most near ones were picked for a bond to an added atom or for the largest change of their potential in our DFT code, so they aren't typical. Each charge has the spin that a search for lower electronic states found in our DFT code, and keeps it with the hole. Of the charges that stayed at the defect, those given are up to three that HSE06 has lowest as the Fermi level crosses the gap of orthorhombic Hf₀.₅Zr₀.₅O₂, with the one at its top, and the neutral one of a bare O vacancy. None under −4 was tried, and those over +4 only for some impurities and added protons. The defect's own images are removed by that model too, with static permittivities, and its cell is lined up with the clean stack at the far atoms. Each binding energy is calculated as a difference from the same line in a gas. A shift uses no measured value. The valence edge of orthorhombic Hf₀.₅Zr₀.₅O₂ is its bulk's, at the layer's middle in the clean stack, in each functional's own bands, and a crystal's includes spin–orbit coupling. Its distance from this cell's last filled level is our DFT code's, with r²SCAN's for PBEsol. A measurement from the Fermi level is higher by that level's height over the edge. Against measurements, this study's HSE06 values (r²SCAN's at metals) were off on average by 0.32 eV (28.4%) in 55 shifts of atoms at interfaces or defects (with the right sign in 50 of the 51 of 0.3 eV or more), 0.33 eV (12.1%) in 16 shifts between layers (with the right sign in 16 of the 16 of 0.3 eV or more) and 0.42 eV (42% of a typical shift of 1 eV) in 38 lines counted from another element's or from a metal's Fermi level. Our marks are 25% with nine right signs in ten for each of the first two groups, and 0.5 eV for the third. By those, the first misses. Without GeO₂'s values, whose miss led us to change Ge's PAW file, the first group was 0.29 eV (26.6%) off, and the first misses. 49 more measured values have no calculated one. A measured peak's assignment to a bonding is itself often inferred, and some were measured on another shell, as Ga's and Ge's 3d. As a test of the frozen core, HSE06's shifts between gas molecules were set against all-electron ΔSCF in PySCF: Zr 3d was, in one shift, 0.09 eV (4%) too large. Each value is one atom's, in one small model, and atoms of one bonding differ by a few tenths of an eV in a glass. The core is frozen but for the hole."], "members": [{"member": "a vacancy of O, with Cl (built at O137), 0.6 Å into the orthorhombic Hf₀.₅Zr₀.₅O₂ from interface 1: Zr45, bonded to the added Cl, with bonds to six O and one Cl", "HSE06": -2.36, "r²SCAN": -2.02, "PBEsol": -1.7}, {"member": "a vacancy of O, with F (built at O137), 0.7 Å into the orthorhombic Hf₀.₅Zr₀.₅O₂ from interface 1: Zr45, bonded to the added F, with bonds to six O and one F", "HSE06": -2.19, "r²SCAN": -1.83, "PBEsol": -1.49}, {"member": "a vacancy of O, with N (built at O137), 0.8 Å into the orthorhombic Hf₀.₅Zr₀.₅O₂ from interface 1: Zr45, bonded to the added N, with bonds to six O and one N", "HSE06": -1.06, "r²SCAN": -1.0, "PBEsol": -0.91}], "agreement": {"margin": 0.1, "all methods": {"on_each_member's_sign": {"agree": 3, "disagree": 0}, "on_each_pair's_order": {"agree": 3, "disagree": 0}}, "r²SCAN against HSE06": {"on_each_member's_sign": {"agree": 3, "disagree": 0}, "on_each_pair's_order": {"agree": 3, "disagree": 0}, "mean_difference": 0.253, "mean_absolute_difference_as_percent_of_the_mean_size": 13.5, "mean_absolute_difference_in_changes_between_members_as_percent_of_their_mean_size": 23.1}, "PBEsol against HSE06": {"on_each_member's_sign": {"agree": 3, "disagree": 0}, "on_each_pair's_order": {"agree": 3, "disagree": 0}, "mean_difference": 0.503, "mean_absolute_difference_as_percent_of_the_mean_size": 26.9, "mean_absolute_difference_in_changes_between_members_as_percent_of_their_mean_size": 42.3}}}]}